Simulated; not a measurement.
{"formula": "AmO2F2", "space_group": "R-3m", "property": "refractive index and optical absorption", "method": {"name": "r²SCAN+rVV10 by independent particles, moved to HSE06's gap, without excitons, local fields, phonons or spin–orbit coupling", "program": "dft", "known_error": "We have no test on magnets, and in our tests on 54 other crystals with direct gaps over 1.2 eV, it missed the refractive index measured below the gap by 3% on average."}, "notes": ["Spin–orbit coupling, which is left out, splits a partly filled f shell, and may change the gap and this spectrum markedly.", "The onsets share the error of HSE06's gap. We have no test on such magnets, and in our tests on four magnetic dioxides of actinides HSE06 missed the measured gap by 0.3 eV on average.", "The remaining notes are on the crystal's structure and ground state.", "Nearly all the compounds of Am from which the hull is built are copies of like elements' compounds, so a missing competing phase is likelier than usual.", "A partly filled 5f shell has several states in r²SCAN, and a calculation can end in one that is up to 0.1 eV per atom above the lowest, with another gap and another ranking of the magnetic orders. In our tests against measurement, r²SCAN bound trivalent americium too weakly, by about 0.8 eV for each Am atom, and tetravalent by 0.4. So it can make americium divalent where it really isn't.", "r²SCAN puts the filled 5f levels of americium too high and the empty ones too low, so the real gap may be much wider than r²SCAN's, as it was by 1.5 to 2 eV in our tests of three dioxides.", "With spin–orbit coupling a gap in r²SCAN+rVV10 is usually too narrow, so it needn't be nearer the real one than the gap without.", "r²SCAN+rVV10 can choose the wrong magnetic order, or give one to a crystal that really has none."], "caution": "Some of these results are doubtful; see the notes after them.", "values": {"refractive_index_at_long_wavelengths": 1.77, "electronic_permittivity": 3.12, "refractive_index_at_589_nm": 1.79, "refractive_index_at_589_nm_by_polarisation": {"across c": 1.61, "along c": 2.11}, "birefringence_at_long_wavelengths": 0.477, "birefringence_at_589_nm": 0.498, "abbe_number": 44, "onset_of_direct_absorption_at_1_per_μm_eV": 5.37, "onset_above_band_gap_eV": 1.01, "onset_of_direct_absorption_at_10_per_μm_eV": 5.72, "direct_absorption_at_589_nm_per_μm": 0, "efficiency_of_an_ideal_solar_cell_0.5_μm_thick_by_direct_absorption_percent": 0.0}, "structure": {"cell": {"a": 4.14, "c": 14.985}, "sites": [["Am", "3a", 0, 0, 0], ["O", "6c", 0, 0, 0.1143], ["F", "6c", 0, 0, 0.3345]], "relaxed_in": "r²SCAN+rVV10", "starting_structure": "a guess, made by putting other elements into another crystal's structure, with its cell estimated from like compounds, by learned potentials and a fit to DFT's volumes"}, "ground_state": {"method": "r²SCAN+rVV10", "program": "dft", "energy_above_hull_meV_per_atom": 90, "magnetic_order": "antiferromagnetic"}, "notes_on_the_results": {"notes": ["Every transition is moved up by 2.33 eV, which makes the least direct gap 4.36 eV, as in HSE06. That is also its band gap.", "The transition across r²SCAN+rVV10's least direct gap is forbidden or nearly so: its Kane energy 2|p|²/m is under 0.01 eV. No transition at that point up to 3.0 eV higher has a mean Kane energy of 1 eV.", "Direct absorption that is under 1 per μm, but can still matter in a thick piece, begins at the least direct gap of 4.36 eV.", "Some polarisation reaches 1 per μm at 5.35 eV, and at 5.57 eV all of them do, a spread of 0.22 eV. By axis, it is first reached at 5.36 eV across c and 5.57 eV along c.", "Up to 11 eV, the mean ε₂, smoothed by 0.1 eV, has 7 peaks, of which the lowest in energy and the most prominent are 0.68 at 5.8 eV, 3.5 at 6.8 eV, 3.1 at 8.2 eV and 3.0 at 9.0 eV.", "The shift exceeds the gap that it corrects, so the strength of the absorption near the edge is uncertain. Where that absorption is strong, the index is uncertain too, even at long wavelengths. In a magnet one shift for all transitions is crude, and those within an ion's own shell, which colour many such crystals, are missing. Local fields would lower the index and the absorption most for light polarised perpendicular to its layers. In our tests on four layered semiconductors, that index less the one within the layers was 0.2 to 0.6 too high, so a large birefringence may be half the real one, and a small one many times too small or of the wrong sign. With Am, spin–orbit coupling could lower the edge by anything from almost nothing to about 1.2 eV, and no value from this spectrum is corrected for that. If p, d or f levels of Am form a band edge, spin–orbit coupling mixes them, which can brighten a weak or forbidden transition, though not one that parity forbids, and can shrink the spread between polarisations. r²SCAN+rVV10 misplaces the f levels of Am, so the transitions from or to them are unreliable.", "The order of its spins splits polarisations that the given structure makes alike, so the spread of the onsets is unsure, and the birefringence may owe something to that order.", "The remaining notes are on the crystal's structure and ground state.", "The ground state's moments on americium are the spins alone, without the orbital moments that spin–orbit coupling brings. The real moments on americium, and their order, may be quite different, or they may vanish."]}, "run_times": {"this_property": ["HSE06 single point with band energies, 2 runs (10 atoms, 48 k-points, bands at 4 k-points, spin-polarised): 95 s to 2.1 min each on 16 vCPUs (Intel Xeon).", "PBEsol+U single point, 2 runs (10 atoms, 18 k-points, spin-polarised): 12 to 14 s each on 4 vCPUs (Intel Xeon).", "PBEsol+U search for the lowest filling of the orbitals (10 atoms, 18 k-points, spin-polarised, light settings): 21 s on 4 vCPUs (Intel Xeon).", "r²SCAN+rVV10 single point with independent-particle optics, 2 runs (10 atoms, 350 k-points, spin-polarised): 55 s (1 k-point for the optics, 40 empty bands) and 5.3 min (56 empty bands, k·p interpolation between the k-points) on 16 vCPUs (Intel Xeon).", "Together these used 2.7 vCPU-hours."]}}